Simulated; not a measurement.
{"formula": "FeNi2Zn", "space_group": "I4/mmm", "property": "electric field gradients and quadrupole couplings", "method": {"name": "r²SCAN", "program": "our DFT code", "known_error": "In our tests on 74 crystals, none a known magnet or with a U, 83 quadrupole couplings lay typically 10% from the measured ones, but small ones can be far off, and in four salts with nearly degenerate d orbitals Fe's Mössbauer splittings were mostly 1.6 to 3 times too large."}, "notes": ["The gradients are for atoms at rest. Vzz is the tensor's principal value of largest size. A coupling is the size of eQVzz/h, for the isotope's tabulated quadrupole moment Q (Stone, IAEA, INDC(NDS)-0833, 2021).", "The gradient at Ni is less sure than the known error says. In our repeats of gradients over 0.3 × 10²¹ V/m² that passed our other checks, our DFT code's and VASP's sizes differed by over a quarter at 17 of 48 sites of Ni and 12 of 44 of Ir, against 4% of all others.", "The gradients are those of the magnetic state, whose order, uneven filling of the orbitals or slight distortion can give a site a gradient or an asymmetry that the structure's symmetry forbids. Where it makes a site's atoms differ, the largest is given. An NQR line leaves out the hyperfine field of that order, which would split it.", "The remaining notes are on the crystal's structure and ground state.", "r²SCAN puts the magnetic metals Cr, Fe and Co too low in energy beside many of their compounds, so one that has been made can seem unstable, most of all where that element is among its competing phases.", "r²SCAN can give a metal moments that are too large, or that the real one lacks, and can choose the wrong order."], "caution": "Some of these results are doubtful; see the notes after them.", "values": {"sites": {"Fe": {"Vzz_1e21_V_per_m2": -0.2, "asymmetry": 0.0}, "Ni": {"Vzz_1e21_V_per_m2": -2.08, "asymmetry": 0.0, "isotope": "61Ni", "quadrupole_coupling_size_MHz": 8.16, "highest_NQR_line_MHz": 4.08}, "Zn": {"Vzz_1e21_V_per_m2": 0.1, "asymmetry": 0.0, "Vzz_axis": "along c", "isotope": "67Zn", "quadrupole_coupling_size_MHz": 0.302, "highest_NQR_line_MHz": 0.09}}}, "structure": {"cell": {"a": 3.713, "c": 6.645}, "sites": [["Fe", "2a", 0, 0, 0], ["Ni", "4d", 0, 0.5, 0.25], ["Zn", "2b", 0, 0, 0.5]], "relaxed_in": "r²SCAN", "starting_structure": "a calculated one from the Alexandria database"}, "ground_state": {"method": "r²SCAN", "program": "our DFT code", "energy_above_hull_meV_per_atom": 13, "magnetic_order": "ferromagnetic"}, "notes_on_the_results": {"notes": ["At Zn, a coarser mesh of k-points changes the gradient by 6%.", "At Fe and Ni, a coarser mesh of k-points may change the gradient by up to a quarter, or by 0.04 × 10²¹ V/m² where it is small."]}, "run_times": {"this_property": ["Our DFT code, r²SCAN single point with electric field gradients, 2 runs (4 atoms, spin-polarised): 44 s (9,216 k-points) and 83 s (21,600 k-points) on 16 vCPUs (AMD EPYC)."]}}